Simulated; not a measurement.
{"formula": "Cs2SrSnBr6", "space_group": "P4/mmm", "property": "relaxed structure and formation energy", "method": {"name": "r²SCAN+rVV10", "program": "dft"}, "notes": ["A learned potential took the relaxation's first steps, and DFT finished it. No distortion of lower symmetry was looked for, except any that an order of spins or orbitals brings, so the crystal may be unstable against one.", "The values with spin–orbit coupling rest on a further run, with no atom moved. All the others leave it out.", "The hull is built from a list of measured and predicted phases of these elements, in the same method. Most of those were relaxed by a learned potential and then loosely by DFT, which in a few left the potential's cell as it was.", "A label such as Br1 counts that element's sites, in the structure's order.", "Our list of phases has no other structure of this formula, so none was compared.", "The gap of a halide in r²SCAN+rVV10 is typically 25 to 35% too narrow, by our tests.", "With spin–orbit coupling a gap in r²SCAN+rVV10 is usually too narrow, so it needn't be nearer the real one than the gap without."], "structure": {"cell": {"a": 5.845, "c": 11.725}, "sites": [["Cs", "2g", 0, 0, 0.2558], ["Sr", "1c", 0.5, 0.5, 0], ["Sn", "1d", 0.5, 0.5, 0.5], ["Br", "2e", 0, 0.5, 0.5], ["Br", "2f", 0, 0.5, 0], ["Br", "2h", 0.5, 0.5, 0.2533]], "relaxed_in": "r²SCAN+rVV10", "before_relaxation": {"source": "a calculated one from the Alexandria database", "space_group": "P4/mmm", "cell": {"a": 5.959, "c": 11.96}, "sites": [["Cs", "2g", 0, 0, 0.257], ["Sr", "1c", 0.5, 0.5, 0], ["Sn", "1d", 0.5, 0.5, 0.5], ["Br", "2e", 0, 0.5, 0.5], ["Br", "2f", 0, 0.5, 0], ["Br", "2h", 0.5, 0.5, 0.2537]]}}, "values": {"formation_energy_eV_per_atom": -1.796, "energy_above_hull_meV_per_atom": 34, "cohesive_energy_eV_per_atom": 3.38, "band_gap_eV": 1.41, "gap_is_direct": false, "least_direct_gap_eV": 1.42, "density_g_per_cm3": 3.94, "volume_Å3_per_atom": 40.06, "magnetic_order": "none", "formation_energy_with_spin_orbit_eV_per_atom": -1.79, "band_gap_with_spin_orbit_eV": 1.19, "least_direct_gap_with_spin_orbit_eV": 1.19, "dimensions_of_bonding": 3, "is_polar": false, "nearest_neighbours_Å": {"Sn–Br": 2.89, "Sr–Br": 2.92, "Cs–Br": 4.09}, "neighbours": {"Cs": "12 Br (4 at 4.09, 4 at 4.13 and 4 at 4.19 Å) [CsBr₁₂ cuboctahedron]", "Sr": "6 Br (4 at 2.92 and 2 at 2.97 Å) [SrBr₆ octahedron]", "Sn": "6 Br (2 at 2.89 and 4 at 2.92 Å) [SnBr₆ octahedron]", "Br1": "2 Sn at 2.92 Å (180° apart) and 4 Cs at 4.09 Å", "Br2": "2 Sr at 2.92 Å (180° apart) and 4 Cs at 4.19 Å", "Br3": "1 Sn at 2.89 Å, 1 Sr at 2.97 Å and 4 Cs at 4.13 Å"}, "lowest_mixture_of_other_formulas": [{"formula": "CsSr2Br5", "space_group": "P2_1/c", "share_of_atoms": 0.4, "formation_energy_eV_per_atom": -2.363, "structure_is_by_analogy": true}, {"formula": "Cs4SnBr6", "space_group": "R-3c", "share_of_atoms": 0.314, "formation_energy_eV_per_atom": -1.741, "structure_is_by_analogy": true}, {"formula": "CsSn2Br5", "space_group": "I4/mcm", "share_of_atoms": 0.286, "formation_energy_eV_per_atom": -1.18, "structure_is_from": "the Materials Project"}], "energy_above_that_mixture_meV_per_atom": 34}, "notes_on_the_results": {"notes": ["Through its 6 Br, Sr shares corners with 4 Sr (Sr–Br–Sr 180°) and 2 Sn. Through its 6 Br, Sn shares corners with 2 Sr and 4 Sn (Sn–Br–Sn 180°). That count leaves out Cs.", "The formation energy is relative to bcc Cs, fcc Sr (ferromagnetic in r²SCAN+rVV10, unlike the real metal; the moments lower that metal by about 8 meV per Sr atom), grey Sn and solid Br₂.", "No moments survive from a start with parallel spins.", "The band gap is indirect, from A to M. At their nearest, the two edges' k-points lie 0.27 Å⁻¹ apart. The least direct gap lies at A."], "on_the_method": {"known_error": "On compounds with a large volume per atom in our tests, it missed measured formation enthalpies by 0.06 eV per atom and volumes by 1.7% on average. Its competing phases and elements may have used any of our builds. Put on one zero, their energies agreed within 0.13 meV per atom in nine of ten, but about one magnetic run in fifty ended in another state."}}, "run_times": {"relaxation_and_ground_state": ["The learned potential PET-MAD, first guess at the structure, which DFT may not use (10 atoms): 16 s on 4 vCPUs (AMD EPYC).", "r²SCAN+rVV10 single point, 2 runs (10 atoms): 6 s (16 k-points) and 9 s (32 k-points, spin-polarised) on 4 vCPUs (AMD EPYC).", "r²SCAN+rVV10 relaxation (10 atoms, 32 k-points, 6 steps): 10 s on 4 vCPUs (AMD EPYC).", "r²SCAN+rVV10 relaxation (10 atoms, 100 k-points, 2 steps): 11 s on 16 vCPUs (Intel Xeon).", "r²SCAN+rVV10 single point with band energies, 4 runs (10 atoms, 32 k-points): from 6 s (bands at 6 k-points) to 11 s (bands at 25 k-points) on 4 vCPUs (AMD EPYC), summing to 31 s.", "r²SCAN+rVV10+SOC single point with band energies, 2 runs (10 atoms, 16 k-points): 8 s (with a search for the band edges over many further k-points) and 12 s (bands at 9 k-points) on 16 vCPUs.", "Together these used 13 vCPU-minutes."]}}